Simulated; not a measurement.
{"formula": "CeAm3As4", "space_group": "Cmmm", "property": "relaxed structure and formation energy", "method": {"name": "r²SCAN+rVV10", "program": "dft", "known_error": "On compounds of Pa to Cm in our tests, with or without rVV10, it missed over 50 measured formation enthalpies by 0.07 to 0.08 eV per atom and 147 volumes by 2.2% on average."}, "notes": ["DFT took every step of the relaxation. No distortion of lower symmetry was looked for, except any that an order of spins or orbitals brings, so the crystal may be unstable against one.", "The hull is built from a list of measured and predicted phases of these elements, in the same method. Most of those were relaxed by a learned potential and then loosely by DFT, which in a few left the potential's cell as it was.", "In our tests the cohesive energies of Th to Cm missed by up to 1 eV per atom.", "The density takes Am's mass number as 243.", "The states at the Fermi level are averaged over about 0.1 eV.", "A label such as Am1 counts that element's sites, in the structure's order.", "Our list of phases has no other structure of this formula, so none was compared.", "Nearly all the compounds of Am from which the hull is built are copies of like elements' compounds, so a missing competing phase is likelier than usual.", "r²SCAN leaves the 4f electron of trivalent Ce at the Fermi level, which can make an insulator a metal. A partly filled 4f shell has several states in r²SCAN, and a calculation can end in one that is up to 0.1 eV per atom above the lowest.", "A partly filled 5f shell has several states in r²SCAN, and a calculation can end in one that is up to 0.1 eV per atom above the lowest, with another gap and another ranking of the magnetic orders. In our tests, r²SCAN's volumes for metals with moments on americium ran from 4 to 15% too large. In our tests against measurement, r²SCAN bound trivalent americium too weakly, by about 0.8 eV for each Am atom, and tetravalent by 0.4. So it can make americium divalent where it really isn't.", "The moments on americium are the spins alone, without the orbital moment. In trivalent americium, the usual kind, the orbital moment cancels the spin, so americium may really have no moment.", "Americium has no stable isotope, so this crystal is radioactive.", "r²SCAN+rVV10 can give a metal moments that are too large, or that the real one lacks, and can choose the wrong order."], "values": {"formation_energy_eV_per_atom": -1.425, "energy_above_hull_meV_per_atom": 2, "cohesive_energy_eV_per_atom": 4.48, "band_gap_eV": 0.0, "states_at_fermi_level_per_eV_per_atom": 1.03, "unenhanced_sommerfeld_coefficient_mJ_per_K2_per_mol_of_atoms": 2.43, "density_g_per_cm3": 9.3, "volume_Å3_per_atom": 26.1, "magnetic_order": "ferromagnetic", "kind_of_order_is_decided_in_this_method": true, "net_moment_μB_per_formula_unit": 19.0, "dimensions_of_bonding": 3, "is_polar": false, "nearest_neighbours_Å": {"Ce–As": 2.94, "Am–As": 2.96}, "neighbours": {"Ce": "6 As at 2.94 Å [CeAs₆ octahedron]", "Am1": "6 As at 2.99 Å [AmAs₆ octahedron]", "Am2": "6 As (2 at 2.96 and 4 at 2.97 Å) [AmAs₆ octahedron]", "As1": "2 Ce at 2.94 Å and 4 Am (2 at 2.96 and 2 at 2.99 Å)", "As2": "1 Ce at 2.94 Å and 5 Am (4 at 2.97 and 1 at 2.99 Å)"}, "lowest_mixture_of_other_formulas": [{"formula": "CeAm5As6", "space_group": "C2/m", "share_of_atoms": 0.833, "formation_energy_eV_per_atom": -1.394, "structure_is_by_analogy": true}, {"formula": "Ce2AmAs3", "space_group": "P-3m1", "share_of_atoms": 0.167, "formation_energy_eV_per_atom": -1.592, "structure_is_by_analogy": true}], "energy_above_that_mixture_meV_per_atom": 2}, "structure": {"cell": {"a": 8.393, "b": 11.854, "c": 4.197}, "sites": [["Ce", "2a", 0, 0, 0], ["Am", "2b", 0.5, 0, 0], ["Am", "4f", 0.25, 0.25, 0.5], ["As", "4h", 0.2458, 0, 0.5], ["As", "4i", 0, 0.2479, 0]], "relaxed_in": "r²SCAN+rVV10", "before_relaxation": {"source": "a guess, made by putting other elements into another crystal's structure, with its cell estimated from like compounds, by learned potentials and a fit to DFT's volumes", "space_group": "Cmmm", "cell": {"a": 8.51, "b": 12.034, "c": 4.256}, "sites": [["Ce", "2a", 0, 0, 0], ["Am", "2b", 0.5, 0, 0], ["Am", "4f", 0.25, 0.25, 0.5], ["As", "4h", 0.2461, 0, 0.5], ["As", "4i", 0, 0.2473, 0]]}}, "notes_on_the_results": {"notes": ["Through its 6 As, Ce shares edges with 2 Ce and 10 Am, and corners with 6 Am. Through its 6 As, Am1 shares edges with 2 Ce and 10 Am, and corners with 6 Ce. Through its 6 As, Am2 shares edges with 4 Ce and 8 Am, and corners with 6 Am (Am–As–Am 179°).", "The formation energy is relative to fcc Ce, double hcp Am (antiferromagnetic in r²SCAN+rVV10, unlike the real metal) and grey As.", "The relaxed crystal is itself among the listed phases, one built by analogy with a form of CeNd₃As₄.", "Spin–orbit coupling, which is left out, splits the 5f bands of americium, and DFT can miss strong correlation in them, so the real states at the Fermi level may be quite different.", "Its bands and formation energy have no values with spin–orbit coupling, since the further runs for that didn't find the crystal's magnetic state again. Those runs have no gap, with the coupling or without it."]}, "run_times": {"relaxation_and_ground_state": ["r²SCAN+rVV10 single point (8 atoms, 54 k-points, spin-polarised): 22 min on 4 vCPUs (Intel Xeon).", "r²SCAN+rVV10 single point, 17 runs (spin-polarised): from 54 s (8 atoms, 240 k-points, light settings) to 6.2 min (16 atoms, 5×5×5 k-mesh, light settings) on 16 vCPUs (Intel Xeon), summing to 49 min.", "r²SCAN+rVV10 relaxation, 3 runs (spin-polarised): from 4.4 min (8 atoms, 180 k-points, 5 steps) to 15 min (16 atoms, 100 k-points, 6 steps) on 16 vCPUs (Intel Xeon), summing to 24 min.", "r²SCAN+rVV10 single point with band energies, 4 runs (8 atoms, 432 k-points, spin-polarised): from 3.0 min (bands at 188 k-points) to 6.4 min (bands at 25 k-points) on 16 vCPUs (Intel Xeon), summing to 20 min.", "r²SCAN+rVV10 single point with density of states (8 atoms, 96 k-points, 768-point k-mesh for the density of states, spin-polarised): 56 s on 16 vCPUs (Intel Xeon).", "r²SCAN+rVV10+SOC single point with density of states (8 atoms, 96 k-points, 768-point k-mesh for the density of states): 8.5 min on 16 vCPUs (Intel Xeon).", "Together these used 29 vCPU-hours."]}}